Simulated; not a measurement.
{"formula": "Ca11Mn2N10", "space_group": "Cm", "property": "electronic permittivity and Born charges", "method": {"name": "HSE06 perturbation theory, with the ions held, on the structure from r²SCAN, in its magnetic order", "program": "dft", "known_error": "In our tests of HSE06 on 15 magnetic insulators, beside four in which it gave no value or didn't finish, the electronic permittivity was typically 6% from the measured one, and no crystal's mean error was much over 10%, except in two compounds of Eu, whose values were 20 and 51% too high."}, "notes": ["The indices and the reflectance, at normal incidence, hold well below the gap and above the vibrations, and the polarisability is by Clausius and Mossotti's relation. A single permittivity is a mean over directions, and the single index and the reflectance follow from the mean electronic permittivity. The principal indices are listed lowest first, and the birefringence is their spread.", "Tensors have x along a and y in the plane of a and b, and a Born tensor is that of the atom at its site's listed position, with a row for each direction of the field. An element's sites are numbered in the structure's order.", "The structure's stability wasn't tested in HSE06.", "The remaining notes are on the crystal's structure and ground state.", "r²SCAN can choose the wrong magnetic order, or give one to a crystal that really has none."], "caution": "Some of these results are doubtful; see the notes after them.", "structure": {"cell": {"a": 6.327, "b": 10.416, "c": 12.293, "beta": 93.53}, "sites": [["Ca", "2a", 0, 0, 0], ["Ca", "2a", 0.2025, 0, 0.3627], ["Ca", "2a", 0.4202, 0, 0.6184], ["Ca", "4b", 0.017, 0.1951, 0.6103], ["Ca", "4b", 0.1007, 0.3066, 0.3794], ["Ca", "4b", 0.4097, 0.2154, 0.8655], ["Ca", "4b", 0.4544, 0.1965, 0.1186], ["Mn", "2a", 0.7884, 0, 0.2407], ["Mn", "2a", 0.8301, 0, 0.7476], ["N", "2a", 0.0878, 0, 0.7282], ["N", "2a", 0.5148, 0, 0.2555], ["N", "4b", 0.1637, 0.1965, 0.9957], ["N", "4b", 0.1873, 0.3577, 0.7296], ["N", "4b", 0.3073, 0.166, 0.494], ["N", "4b", 0.4088, 0.3575, 0.2641]], "relaxed_in": "r²SCAN", "starting_structure": "a calculated one from the Alexandria database"}, "values": {"electronic_permittivity": 5.08, "refractive_index": 2.25, "principal_refractive_indices": [2.148, 2.229, 2.381], "birefringence": 0.232, "reflectance_below_the_gap": 0.149, "electronic_polarisability_Å3_per_formula_unit": 55.6, "electronic_permittivity_tensor": [[4.96, 0, 0.07], [0, 5.67, 0], [0.07, 0, 4.63]], "born_charges_e": [{"site": "Ca1", "mean": 2.08, "tensor": [[1.43, 0, 0.04], [0, 2.76, 0], [-0.04, 0, 2.06]]}, {"site": "Ca2", "mean": 2.13, "tensor": [[2.49, 0, 0.15], [0, 1.8, 0], [0.34, 0, 2.09]]}, {"site": "Ca3", "mean": 2.1, "tensor": [[2.44, 0, 0.34], [0, 1.79, 0], [0.42, 0, 2.07]]}, {"site": "Ca4", "mean": 2.19, "tensor": [[2.03, 0.3, -0.12], [0.44, 2.42, 0], [-0.17, -0.28, 2.13]]}, {"site": "Ca5", "mean": 2.2, "tensor": [[2.06, 0.19, -0.09], [0.53, 2.36, -0.13], [-0.17, -0.32, 2.19]]}, {"site": "Ca6", "mean": 2.2, "tensor": [[2.46, 0.2, -0.07], [-0.3, 1.9, 0.06], [-0.1, -0.05, 2.23]]}, {"site": "Ca7", "mean": 2.02, "tensor": [[2.05, -0.21, 0.04], [0.01, 1.92, 0], [0.22, -0.26, 2.08]]}, {"site": "Mn1", "mean": 2.0, "tensor": [[2.09, 0, 0.42], [0, 5.66, 0], [0.19, 0, -1.75]]}, {"site": "Mn2", "mean": 2.2, "tensor": [[2.36, 0, -0.22], [0, 6.01, 0], [-0.08, 0, -1.76]]}, {"site": "N1", "mean": -2.42, "tensor": [[-3.77, 0, 0.73], [0, -2.36, 0], [0.7, 0, -1.14]]}, {"site": "N2", "mean": -2.53, "tensor": [[-3.74, 0, 0.53], [0, -2.41, 0], [0.34, 0, -1.44]]}, {"site": "N3", "mean": -2.9, "tensor": [[-3.15, -0.09, -0.03], [-0.27, -2.69, -0.04], [-0.12, -0.06, -2.84]]}, {"site": "N4", "mean": -2.86, "tensor": [[-2.24, -1.26, -0.28], [-1.57, -4.9, -0.67], [-0.29, -0.27, -1.45]]}, {"site": "N5", "mean": -3.0, "tensor": [[-2.91, 0.06, -0.05], [0.07, -2.99, 0.04], [-0.04, -0.01, -3.11]]}, {"site": "N6", "mean": -2.63, "tensor": [[-1.97, 1.13, -0.4], [1.25, -4.64, 0.81], [-0.28, 0.39, -1.3]]}]}, "ground_state": {"method": "r²SCAN", "program": "dft", "energy_above_hull_meV_per_atom": 79, "magnetic_order": "ferromagnetic", "kind_of_order_is_decided_in_this_method": false}, "notes_on_the_results": {"notes": ["Where the gap without exact exchange is narrow or closed, as it is here, HSE06's electronic permittivity can be far off.", "The remaining notes are on the crystal's structure and ground state.", "The magnetic order is undecided, since the lowest states are too close to rank with confidence.", "Without a U, the gap in r²SCAN of a compound with moments on an open d shell can be several times too narrow."]}, "run_times": {"this_property": ["HSE06 single point (23 atoms, 24 k-points, spin-polarised): 72 s on 16 vCPUs (AMD EPYC).", "HSE06 DFPT permittivity and Born charges with their ground state (23 atoms, 24 k-points, further k-points of its own for the field's response, spin-polarised): 8.2 min on 32 vCPUs (AMD EPYC).", "Together these used 4.7 vCPU-hours."]}}